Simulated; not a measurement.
{"formula": "Sc2Fe3Ru", "space_group": "R-3m", "property": "magnetocrystalline anisotropy and orbital moments", "method": {"name": "r²SCAN with spin–orbit coupling, in the projected form, by second variation, summed by tetrahedra, without the spins' canting", "program": "dft", "known_error": "On 20 ferromagnetic metals in our tests, given their measured structures and orders, it had the measured easy direction for 16 and the anisotropy constant within a factor of two for 10, but another order can reverse its sign. r²SCAN has no unique form for spins that can tilt. On 60 random magnets with small cells, in the DFT code but with smearing, older PAW data and coarser k-meshes, the spin–orbit part in its multicollinear form, which we trust less, differed from the projected form's by a median of 21%, and had the other sign for 6."}, "notes": ["The anisotropy is for 0 K, and includes the dipolar energy. We haven't tested the orbital moments against measurements.", "The remaining notes are on the crystal's structure and ground state.", "r²SCAN puts the magnetic metals Cr, Fe and Co too low in energy beside many of their compounds, so one that has been made can seem unstable, most of all where that element is among its competing phases.", "r²SCAN can give a metal moments that are too large, or that the real one lacks, and can choose the wrong order."], "caution": "The crystal's structure or ground state is in some doubt; see the notes after the results.", "structure": {"cell": {"a": 5.009, "c": 12.543}, "sites": [["Sc", "6c", 0, 0, 0.3748], ["Fe", "9d", 0.5, 0, 0.5], ["Ru", "3a", 0, 0, 0]], "relaxed_in": "r²SCAN", "starting_structure": "a calculated one from the Alexandria database"}, "values": {"anisotropy_constant_MJ_per_m3": -1.94, "anisotropy_energy_meV_per_magnetic_atom": -0.37, "easy_plane_at_right_angles_to": "c", "direction_is_clear_of_the_k_point_error": true, "field_that_turns_it_out_of_the_plane_T": 6.2, "spin_magnetisation_T": 0.79, "orbital_moments_μB": {"spins along c": {"Sc": -0.002, "Fe": 0.046, "Ru": 0.025}, "spins along a": {"Sc": -0.002, "Fe": 0.048, "Ru": 0.011}}}, "ground_state": {"method": "r²SCAN", "program": "dft", "energy_above_hull_meV_per_atom": 1, "magnetic_order": "ferrimagnetic"}, "notes_on_the_results": {"notes": ["Spin–orbit coupling is added to the collinear state by second variation. In r²SCAN the spin moments within atomic spheres are Sc −0.60, Fe 2.65, Ru 0.69 μB. The magnetic atoms are taken to be those of Fe.", "The spins lie in the plane at right angles to c. Along c they cost 0.367 meV per magnetic atom more, so K = −1.94 MJ/m³, to within about 0.08 from the k-points and how they are summed.", "In meV per magnetic atom, the energy along a less that along c is made of −0.289 from spin–orbit coupling in second variation with smearing, −0.029 from removing the smearing and −0.050 from the dipolar fields between the atoms (without a sample's shape). Half the change in each element's spin–orbit energy is Sc +0.013, Fe +0.105, Ru −0.398. That splits what two elements cause together equally between them, and would add up to the first part if second order were exact.", "Orbital moments are means over a site's atoms, projected on orthogonalised (Löwdin) atomic orbitals, in second variation, and positive where parallel to the atom's spin.", "As a magnet it has no easy axis, and so no magnetic hardness.", "The dipolar part is summed over the spin density of the run without spin–orbit coupling. It leaves out each atom's field on itself, taking an atom to be all the points that lie nearest to it.", "In its projected form, r²SCAN sees the spin density only along the direction that is being tested, so a tilt of the spins away from that direction has no exchange field. Symmetry lets the spins cant when they lie along some of these directions. The projected form leaves out the energy of that canting, which can exceed the whole anisotropy, and reverse its sign.", "The finest k-mesh has 3,456 points. The directions' energies are summed on it by tetrahedra, which have no smearing but converge more slowly with the k-mesh. The density, the spin and orbital moments and the elements' shares have a Gaussian smearing of 0.1 eV. The PAW data and the cutoff, of 561 eV, are the defaults of the DFT code.", "The remaining notes are on the crystal's structure and ground state.", "Learned potentials relaxed some other structures of this formula and put them higher, and DFT didn't calculate them, so one may still be lower."]}, "run_times": {"this_property": ["r²SCAN single point (6 atoms, 432 k-points, spin-polarised): 13 s on 4 vCPUs (Intel Xeon).", "NumPy and SciPy, dipolar sum over the spin density: 2 s on 4 vCPUs (Intel Xeon).", "r²SCAN single point with force-theorem magnetic anisotropy, continued from the converged state (6 atoms, 432 k-points, 3,456-point k-mesh for the non-self-consistent bands, spin-polarised): 1.9 min on 4 vCPUs (Intel Xeon).", "Together these used 8.7 vCPU-minutes."]}}